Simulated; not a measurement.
{"formula": "Ba2Ca2Rh", "space_group": "C2/m", "property": "magnetic ground state among collinear orders", "method": {"name": "r²SCAN+rVV10", "program": "dft", "known_error": "On metals with no moment on V to Ni or in an f shell in our tests, it told rightly whether a magnet has a net moment or is an antiferromagnet in 4 of 7, gave moments to 7 of 18 that have no magnetic order, and made weak magnets' moments several times too large. Its competing phases and elements may have used any of our builds. Put on one zero, their energies agreed within 0.13 meV per atom in nine of ten, but about one magnetic run in fifty ended in another state."}, "notes": ["The polarisation is averaged over about 0.1 eV."], "caution": "Some of these results are doubtful; see the notes after them.", "values": {"magnetic_order": "ferromagnetic", "kind_of_order_is_decided_in_this_method": false, "net_moment_μB_per_formula_unit": 0.22, "magnetisation_T": 0.012, "spin_polarisation_at_fermi_level_percent": 6, "list_of_orders": [{"order": "parallel spins", "energy_meV_per_magnetic_atom": 0}, {"order": "no moments", "energy_meV_per_magnetic_atom": 7.8}]}, "structure": {"cell": {"a": 27.108, "b": 4.44, "c": 7.032, "beta": 94.01}, "sites": [["Ba", "4i", 0.0531, 0, 0.2787], ["Ba", "4i", 0.3161, 0, 0.5581], ["Ca", "4i", 0.1887, 0, -0.0684], ["Ca", "4i", 0.4206, 0, 0.2221], ["Rh", "4i", 0.1237, 0, 0.6034]], "relaxed_in": "r²SCAN+rVV10", "starting_structure": "a calculated one from the Alexandria database"}, "ground_state": {"method": "r²SCAN+rVV10", "program": "dft", "energy_above_hull_meV_per_atom": 44}, "notes_on_the_results": {"notes": ["By their coarse meshes of k-points, the list's energies can be several meV off.", "The crystal's relaxation moved far from the starting structure.", "The magnetic order is undecided, since no order with opposed spins was tried. The values are for parallel spins. The moment lies between the atoms. DFT often gives a metal weak moments that the real one lacks, so this one's may not be real.", "This is the lowest state found from two collinear starts. The list's distances and energies, per magnetic atom, are from rougher runs with fewer k-points, on the structure relaxed from parallel spins. With the two compared states relaxed and with the full k-points, the best other state lies 6.5 meV per magnetic atom higher. Most of the moment lies outside the spheres of the atoms that count as magnetic, so these energies aren't couplings between those atoms' spins. The atoms that count as magnetic here are half of the Ba and half of the Ca."]}}